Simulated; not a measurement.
{"molecule": "TiF4(NMe3)", "what": "The cross section and rate for the ionisation of tetrafluoro(trimethylamine)titanium by electrons, with its polarisability, in the gas", "formula": "C3H9F4NTi", "ligands": {"NMe3": "trimethylamine"}, "about": "Each species is calculated as one molecule in vacuum, in its lowest form found. Molecules are chosen to fill series, and some have never been made.", "series": ["The ions of MF4(NMe3), in the gas", "The ions of TiF4L (L neutral), in the gas"], "method": {"structure": "The lowest form found of the neutral, a singlet, from starts that the learned potential OrbMol-v2 proposed. It was relaxed in ωB97X-D3(BJ), in PySCF.", "cross_section": "The binary-encounter-Bethe (BEB) model of Kim and Rudd (Phys. Rev. A 50, 3954), a formula with no fitted constant, on the binding and kinetic energies of Hartree–Fock orbitals from PySCF 2.15.1. Those are in def2-TZVP. The level with the largest share (99%) of the orbital that ωB97X-D3(BJ)'s ion lacks is moved to ωB97M-V's vertical ionisation energy, as is any that lies above that, and the others keep Hartree–Fock's energies, which are often too deep. The rates depend strongly on those levels, so they're rougher than the peak. It's the total over all the ions that a collision gives, but leaves out excitation followed by autoionisation. Orbitals of like energies are listed together. Atoms beyond Ne have that basis uncontracted, and SBKJC core potentials, after Huo and Kim (Chem. Phys. Lett. 319, 576). Ionisation from those cores is left out.", "on_G₀W₀'s_levels": "The same sum, on ωB97X-D3(BJ)'s orbitals in that basis, with their binding energies from PySCF's G₀W₀ (density-fitted, by analytic continuation), and with no level moved. Each estimates a band of the photoelectron spectrum, without spin–orbit coupling, though beyond about 20 eV a real band often breaks up into satellites. Levels that DFT puts deeper than 40 eV only keep DFT's energies, and are marked so. A level's make-up is Löwdin's, in the free atoms' orbitals.", "dipole_and_polarisability": "ωB97M-V without its VV10 term, in PySCF, with all electrons in x2c-TZVPPall and diffuse functions. The polarisability is the electronic part alone, from the dipole in small static fields."}, "checks_against_measurements": ["On 1 measured peak cross section of a transition metal's compound, BEB on Hartree–Fock's levels is off by 0.30 Å² (2.0%), but that is too few to judge. BEB on G₀W₀'s levels is off by 9.7%.", "The rates, and the cross sections away from the peak, aren't checked.", "On 23 measured first photoelectron bands of transition metals' compounds (mostly closed shells), G₀W₀ is off by a mean of 0.25 eV (2.6%) and at most 0.7 eV, which passes the limit of 5% that was set beforehand. Their deeper levels aren't checked.", "On 16 measured polarisabilities (of hydrides, halides, three metallocenes and OsO4), ωB97M-V is off by a mean of 0.31 Å³ (3.6%), which passes the limit of 6% that was set beforehand, as do its trends. It had no case like this one, so this counts as unchecked."], "vertical_ionisation_energy_eV": {"ωB97M-V": 10.64, "PBE0-D3(BJ)": 10.43, "r²SCAN-D4": 10.19, "B2GP-PLYP-D3(BJ)": 10.63}, "Hartree–Fock_orbitals_[binding_eV,kinetic_eV,electrons]": [[12.3, 45.1, 2, "moved to the ionisation energy"], [14.7, 36.2, 4], [15.0, 31.2, 2], [15.9, 32.2, 4], [16.4, 84.6, 4], [17.0, 73.5, 2], [17.1, 82.4, 2], [17.6, 80.0, 6], [17.8, 61.0, 4], [18.6, 80.5, 6], [18.7, 53.6, 4], [19.5, 36.8, 2], [23.2, 38.6, 2], [26.9, 36.9, 4], [34.9, 46.8, 2], [41.6, 108.1, 6], [42.4, 105.4, 2], [55.1, 66.5, 6], [85.3, 37.8, 2], [306.9, 435.9, 6], [425.2, 602.0, 2], [714.9, 1013.4, 8]], "BEB_cross_section_Å²": {"12 eV": 0.126, "15 eV": 0.433, "20 eV": 2.56, "30 eV": 7.68, "50 eV": 13.0, "70 eV": 14.9, "100 eV": 15.6, "200 eV": 13.7, "500 eV": 8.71, "1000 eV": 5.47}, "its_peak": {"eV": 100, "Å²": 15.6}, "BEB_rate_coefficient_for_Maxwellian_electrons_m³_per_s": {"kT = 2 eV": {"value": 9.2e-17, "with_the_methods'_highest_and_lowest_ionisation_energies": [9.2e-17, 1.1e-16]}, "kT = 3 eV": {"value": 1.1e-15, "with_the_methods'_highest_and_lowest_ionisation_energies": [1.1e-15, 1.2e-15]}, "kT = 5 eV": {"value": 1e-14, "with_the_methods'_highest_and_lowest_ionisation_energies": [1e-14, 1e-14]}, "kT = 10 eV": {"value": 7.3e-14, "with_the_methods'_highest_and_lowest_ionisation_energies": [7.3e-14, 7.4e-14]}}, "on_G₀W₀'s_levels": {"G₀W₀_levels_[binding_eV,kinetic_eV,electrons,make-up]": [[11.0, 49.4, 2, "53% N 2p, 20% H 1s"], [13.7, 57.9, 4, "41% F 2p, 31% C 2p"], [14.1, 41.9, 2, "48% C 2p, 32% H 1s"], [14.1, 67.1, 4, "60% F 2p, 20% C 2p"], [14.6, 60.0, 4, "52% F 2p, 27% C 2p"], [14.6, 77.0, 4, "84% F 2p"], [15.2, 60.3, 4, "55% F 2p, 25% C 2p"], [15.2, 84.5, 2, "89% F 2p"], [15.5, 71.4, 4, "70% F 2p"], [15.9, 83.5, 6, "80% F 2p"], [17.1, 34.8, 4, "45% C 2p, 22% H 1s"], [17.6, 31.5, 2, "43% C 2p, 24% N 2p"], [20.9, 39.5, 2, "36% H 1s, 24% C 2s"], [23.9, 38.0, 4, "47% C 2s, 29% H 1s"], [29.8, 47.6, 2, "44% N 2s, 25% C 2s"], [35.4, 109.9, 6, "91% F 2s"], [35.9, 106.8, 2, "88% F 2s"], [47.0, 65.2, 6, "95% Ti 3p", "DFT's"], [72.1, 37.1, 2, "98% Ti 3s", "DFT's"], [280.8, 435.5, 6, "99% C 1s", "DFT's"], [393.9, 601.5, 2, "100% N 1s", "DFT's"], [673.3, 1012.9, 8, "100% F 1s", "DFT's"]], "BEB_cross_section_Å²": {"12 eV": 0.079, "15 eV": 0.598, "20 eV": 3.96, "30 eV": 9.84, "50 eV": 15.7, "70 eV": 17.8, "100 eV": 18.4, "200 eV": 15.9, "500 eV": 10.0, "1000 eV": 6.28}, "its_peak": {"eV": 96, "Å²": 18.4}, "BEB_rate_coefficient_for_Maxwellian_electrons_m³_per_s": {"kT = 2 eV": 1.2e-16, "kT = 3 eV": 1.5e-15, "kT = 5 eV": 1.4e-14, "kT = 10 eV": 9.4e-14}, "agreement": "Its first level, at 11.01 eV, is 3% above ωB97M-V's vertical ionisation energy. Its peak is 18% above that on Hartree–Fock's levels, and its rate at kT = 3 eV is 39% above theirs."}, "in_ωB97M-V": {"dipole_moment_D": 5.35, "mean_polarisability_Å³": 12.1}, "atoms_in_ωB97X-D3(BJ)_Å": "Ti 0.000 0.000 0.000; F 1.509 0.680 -0.634; F -0.837 -1.234 -0.958; F -0.963 0.986 1.114; F 0.719 -1.084 1.198; C -0.541 2.798 -1.256; N -0.927 1.411 -1.568; C -0.426 1.040 -2.903; C -2.393 1.277 -1.528; H -0.971 3.497 -1.995; H 0.553 2.886 -1.272; H -0.907 3.062 -0.255; H 0.668 1.134 -2.921; H -0.701 -0.001 -3.120; H -0.859 1.698 -3.678; H -2.756 1.540 -0.525; H -2.866 1.945 -2.270; H -2.671 0.238 -1.749", "run_times": ["ωB97X-D3(BJ) relaxations of a neutral species, with its vibrations, and its single points in four functionals and with spin–orbit coupling, and its ions at that structure, its Hartree–Fock orbitals and its dipole in small fields, in PySCF (18 atoms): 1,564 s on 8 vCPUs (Intel Xeon).", "ωB97X-D3(BJ) single points of a neutral and its cation, with the neutral's Hartree–Fock orbitals and G0W0 levels, in PySCF (18 atoms): 243 s on 8 vCPUs (Intel Xeon)."]}